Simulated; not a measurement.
{"formula": "CuFeSe2", "space_group": "P-42m", "property": "relaxed structure and ground state", "method": {"name": "vdW-DF-cx", "program": "VASP 6.6.1", "in_general": "The crystal is relaxed with density functional theory in VASP, a plane-wave PAW code, using vdW-DF-cx, a nonlocal van der Waals functional, with spin. DFT starts from a learned potential's guess (PET-MAD or PET-OMat) where that lies near the starting structure, and from the starting structure too where the guess goes far. A few collinear magnetic orders are tried wherever a moment survives, and the relaxation keeps the starting symmetry unless such an order lowers it. All this is at 0 K, for perfectly ordered crystals, without zero-point energy, spin–orbit coupling or a Hubbard U. VASP gives the energies, forces and stresses, and our own optimiser moves the atoms and the cell, with the stress corrected for the finite cutoff.", "caveats": ["This functional's exchange is a GGA's, which makes a magnetic insulator's gap far too narrow, or closes it. In our test rev-vdW-DF2 gave NiCl₂ 1.0 eV, where HSE06 gave 4.2.", "X-rays barely tell Cu from Fe. Here Fe is on two sites in equal numbers, as Mössbauer spectra show. The structure was published in P-42c, but lies within 0.1 Å of one in P-42m with half the cell."]}, "notes": ["This functional's exchange is a GGA's, which makes a magnetic insulator's gap far too narrow, or closes it. In our test rev-vdW-DF2 gave NiCl₂ 1.0 eV, where HSE06 gave 4.2."], "structure": {"cell": {"a": 5.426, "c": 5.397}, "sites": [["Cu", "2e", 0.5, 0, 0], ["Fe", "1a", 0, 0, 0], ["Fe", "1c", 0, 0, 0.5], ["Se", "4n", 0.2525, 0.2525, 0.265]], "relaxed_in": "vdW-DF-cx", "starting_structure": "a guess, made by exchanging Cu and Fe in an entry of the Crystallography Open Database", "before_relaxation": {"space_group": "P-42c", "cell": {"a": 5.53, "c": 11.049}, "sites": [["Fe", "2a", 0, 0, 0.25], ["Fe", "2e", 0, 0, 0], ["Cu", "4m", 0, 0.5, 0.0001], ["Se", "8n", 0.2487, 0.2597, 0.1254]]}}, "values": {"volume_Å3_per_atom": 19.87, "density_g_per_cm3": 5.8, "formation_energy_eV_per_atom": -0.232, "band_gap_eV": 0.23, "least_direct_gap_eV": 0.48, "magnetic_order": "antiferromagnetic", "net_spin_moment_μB_per_formula_unit": 0.0, "largest_atomic_spin_moment_μB": 2.63}, "notes_on_the_results": {"notes": ["Relaxed CuFeSe₂: space group P-42m, 8 atoms in the primitive cell, 19.87 Å³ per atom, 5.80 g/cm³", "The crystal began in space group P-42c with 16 atoms in the primitive cell, and ended within 0.03 Å of this higher symmetry.", "Neighbours: Cu has 4 Se at 2.39 Å and 2 Fe at 2.71 Å [CuSe₄ tetrahedron]. Fe1 has 4 Se at 2.41 Å, 2 Fe at 2.70 Å and 4 Cu at 2.71 Å [FeSe₄ tetrahedron]. Fe2 has 4 Se at 2.32 Å and 2 Fe at 2.70 Å [FeSe₄ tetrahedron, angles 107 to 114°]. Se has 2 Fe at 2.32 and 2.41 Å and 2 Cu at 2.39 Å. The shortest Cu–Cu distance is 3.84 Å.", "DFT ends in this structure both from the starting structure and from a learned potential's guess.", "Formation energy: −0.232 eV per atom, from fcc Cu (space group Fm-3m), ferromagnetic bcc Fe (space group Im-3m) and trigonal Se (space group P3_121).", "Magnetism: antiferromagnetic, with no net moment. Spins are opposed in all of the Fe1–Fe2 pairs at 2.70 Å. The spins form alternating (112) layers, 2.2 Å apart. The moments within atomic spheres, whose radii are about 0.4 of each atom's shortest bond and so grow with it, are Fe2 ±2.58, Fe1 ±2.63 μB.", "This is the lowest state found from 25 collinear starts. On one structure close to the final one, rougher runs with fewer k-points give the states these energies in meV per Fe, by the share of pairs that are opposed: this order (all of Fe1–Fe2 at 2.70 Å, none of Fe2–Fe2 at 5.40 Å and all at 5.43 Å), −333; all of Fe1–Fe2 at 2.70 Å, none of Fe2–Fe2 at 5.40 Å and none at 5.43 Å, −318; half of Fe1–Fe2 at 2.70 Å, all of Fe2–Fe2 at 5.40 Å and all at 5.43 Å, −124; parallel, 0. With each relaxed and with the full k-points, this state lies 326 meV per Fe below parallel spins. The list leaves out further states, from −108 up.", "Parallel spins gain 45 meV per Fe when they are relaxed from the opposed order's structure and larger moments. That shifts atoms by up to 0.06 Å, and the gain includes any tilts or other moves that come with it. The comparison of the orders is with that state.", "Band gap (vdW-DF-cx): 0.23 eV, indirect. The least direct gap is 0.48 eV. That is in the zone of the magnetic cell, which is twice as large as the crystal's primitive cell and folds its bands."]}, "run_times": {"this_calculation": ["The learned potential PET-OMat, first guess at the structure, which DFT may not use (16 atoms): 8 s on 4 vCPUs (Intel Xeon).", "VASP, vdW-DF-cx single point, 30 runs: from 49 s (16 atoms, 72 k-points, light settings) to 2.0 h (32 atoms, 36 k-points, spin-polarised, light settings) on 32 vCPUs, summing to 6.0 h.", "The learned potential PET-OMat, finite-difference Hessian to precondition DFT's relaxation, 12 runs: from 8 s to 12 s (both of those: 16 atoms) on 4 vCPUs, summing to 1.9 min.", "VASP, vdW-DF-cx relaxation, 12 runs: from 5.8 min (16 atoms, 64 k-points, 6 steps) to 56 min (32 atoms, 3×3×3 k-mesh, spin-polarised, 10 steps) on 32 vCPUs, summing to 4.3 h.", "VASP, vdW-DF-cx single point with band energies (16 atoms, 72 k-points, bands at 86 k-points, spin-polarised): 8.7 min on 32 vCPUs (Intel Xeon).", "Together these used 333 vCPU-hours."]}}